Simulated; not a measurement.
{"formula": "Ba2Cd3Bi4", "space_group": "Cmce", "property": "electric field gradients and quadrupole couplings", "method": {"name": "r²SCAN+rVV10", "program": "dft", "known_error": "In our tests on 74 crystals, 83 quadrupole couplings of various elements lay typically 10% from the measured ones, and within 25% four times in five, though small ones can be far off."}, "notes": ["The gradients are for atoms at rest. Vzz is the tensor's principal value of largest size. A coupling is the size of eQVzz/h, for the isotope's tabulated quadrupole moment Q (Stone, IAEA, INDC(NDS)-0833, 2021, and for Bi arXiv:2503.19488). A site's number counts its element's sites in the structure's order. The gradients are calculated with harder PAW data than usual, which can change the gradients at elements other than Bi by about a tenth.", "Spin–orbit coupling is left out, which can move the gradients at and beside Bi. In our tests it moved some heavy elements' by next to nothing, and Bi's in Bi₂Se₃ by over half."], "caution": "Some of these results are doubtful; see the notes after them.", "structure": {"cell": {"a": 6.959, "b": 17.47, "c": 9.321}, "sites": [["Ba", "8f", 0, 0.1168, 0.4233], ["Cd", "4a", 0, 0, 0], ["Cd", "8e", 0.25, 0.2806, 0.25], ["Bi", "8e", 0.25, 0.4492, 0.25], ["Bi", "8f", 0, 0.1865, 0.0564]], "relaxed_in": "r²SCAN+rVV10", "starting_structure": "a calculated one from the Materials Project"}, "values": {"sites": {"Ba": {"Vzz_1e21_V_per_m2": 1.32, "asymmetry": 0.96, "isotope": "137Ba", "quadrupole_coupling_size_MHz": 7.51, "highest_NQR_line_MHz": 4.3}, "Cd1": {"Vzz_1e21_V_per_m2": 5.64, "asymmetry": 0.75}, "Cd2": {"Vzz_1e21_V_per_m2": 9.96, "asymmetry": 0.44}, "Bi1": {"Vzz_1e21_V_per_m2": 77.1, "asymmetry": 0.21, "Vzz_axis": "at 90° to its shortest bond (to Cd)", "isotope": "209Bi", "quadrupole_coupling_size_MHz": 787, "highest_NQR_line_MHz": 131}, "Bi2": {"Vzz_1e21_V_per_m2": 40.3, "asymmetry": 0.7, "Vzz_axis": "at 36° to its shortest bond (to Cd)", "isotope": "209Bi", "quadrupole_coupling_size_MHz": 411, "highest_NQR_line_MHz": 65.7}}}, "ground_state": {"method": "r²SCAN+rVV10", "program": "dft", "energy_above_hull_meV_per_atom": 0, "magnetic_order": "none"}, "notes_on_the_results": {"notes": ["By Löwdin's projections, Bi1's p orbital along the axis of Vzz holds 1.05 electrons, and the two across it 1.39 each on average; Bi2's p orbital along the axis of Vzz holds 1.28 electrons, and the two across it 1.36 each on average. These counts move charge from anions to cations, so they compare only between sites with like neighbours, and to about 0.03 electron. In our tests such counts followed large changes of a gradient, but not always those of about 10%.", "At Ba, Cd1 and Cd2, a coarser mesh of k-points may change the gradient by up to a quarter, or by 0.04 × 10²¹ V/m² where it is small.", "Where the asymmetry is near 1, Vzz's sign and axis say little."]}, "run_times": {"this_property": ["r²SCAN+rVV10 single point with electric field gradients, 2 runs (18 atoms, 800 eV cutoff): 79 s (160 k-points) and 2.1 min (360 k-points) on 16 vCPUs (AMD EPYC).", "r²SCAN+rVV10 single point (18 atoms, 160 k-points): 30 s on 16 vCPUs (AMD EPYC).", "Together these used 63 vCPU-minutes."]}}